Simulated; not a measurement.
{"formula": "Cu2CdGeTeS3", "space_group": "Cm", "property": "electronic permittivity and Born charges", "method": {"name": "HSE06 perturbation theory, with the ions held, on the structure from r²SCAN", "program": "dft", "known_error": "In our tests of HSE06 on 19 crystals without moments, the electronic permittivity was typically 2% from the measured one, and at worst 35% too low."}, "notes": ["The indices and the reflectance, at normal incidence, hold well below the gap and above the vibrations, and the polarisability is by Clausius and Mossotti's relation. A single permittivity is a mean over directions, and the single index and the reflectance follow from the mean electronic permittivity. The principal indices are listed lowest first, and the birefringence is their spread.", "Tensors have x along a and y in the plane of a and b, and a Born tensor is that of the atom at its site's listed position, with a row for each direction of the field. An element's sites are numbered in the structure's order.", "The structure's stability wasn't tested in HSE06.", "The values leave out spin–orbit coupling.", "The remaining notes are on the crystal's structure and ground state.", "r²SCAN puts Cu's and Ag's filled d levels too high, so such a compound's gap is typically 0.6 to 1.1 eV too narrow, and can close."], "caution": "Some of these results are doubtful; see the notes after them.", "values": {"electronic_permittivity": 7.66, "refractive_index": 2.77, "principal_refractive_indices": [2.709, 2.757, 2.834], "birefringence": 0.125, "reflectance_below_the_gap": 0.22, "electronic_polarisability_Å3_per_formula_unit": 28.7, "electronic_permittivity_tensor": [[7.62, 0, 0.08], [0, 7.34, 0], [0.08, 0, 8.02]], "born_charges_e": [{"site": "Cu", "mean": 0.83, "tensor": [[0.86, 0.16, 0.02], [-0.18, 0.84, -0.01], [0.04, -0.06, 0.78]]}, {"site": "Cd", "mean": 2.4, "tensor": [[2.56, 0, -0.06], [0, 2.66, 0], [-0.11, 0, 1.98]]}, {"site": "Ge", "mean": 2.82, "tensor": [[2.66, 0, -0.01], [0, 2.75, 0], [0.15, 0, 3.05]]}, {"site": "Te", "mean": -1.09, "tensor": [[-1.54, 0, 0.28], [0, -0.61, 0], [0.11, 0, -1.13]]}, {"site": "S1", "mean": -1.91, "tensor": [[-2.62, 0, 0.07], [0, -1.22, 0], [0.21, 0, -1.9]]}, {"site": "S2", "mean": -1.93, "tensor": [[-1.4, -0.13, -0.16], [-0.05, -2.62, -0.08], [-0.22, -0.19, -1.78]]}]}, "structure": {"cell": {"a": 8.033, "b": 7.992, "c": 6.672, "beta": 125.58}, "sites": [["Cu", "4b", 0, 0.2234, 0], ["Cd", "2a", 0.4881, 0, 0.4547], ["Ge", "2a", 0.9656, 0, 0.4669], ["Te", "2a", 0.3575, 0, 0.7596], ["S", "2a", 0.8784, 0, 0.7346], ["S", "4b", 0.3474, 0.2754, 0.2073]], "relaxed_in": "r²SCAN", "starting_structure": "a calculated one from the Open Quantum Materials Database"}, "ground_state": {"method": "r²SCAN", "program": "dft", "energy_above_hull_meV_per_atom": 41, "magnetic_order": "none"}, "notes_on_the_results": {"notes": ["The field's first k-mesh was too coarse, so HSE06's response is from a finer one.", "Where the gap without exact exchange is narrow or closed, as it is here, HSE06's electronic permittivity can be far off."]}, "run_times": {"this_property": ["HSE06 single point (8 atoms, 48 k-points): 23 s on 16 vCPUs (AMD EPYC).", "HSE06 DFPT permittivity and Born charges with their ground state (8 atoms, 48 k-points): 23 min on 16 vCPUs (AMD EPYC).", "HSE06 DFPT permittivity and Born charges with their ground state (8 atoms, 180 k-points, 6×6×6 k-mesh for the field's response in a reduced basis, 10×10×10 k-mesh for the sum of the electric susceptibility, 18-point k-mesh for the exact exchange in that response): 26 min on 32 vCPUs (AMD EPYC).", "Together these used 20 vCPU-hours."]}}